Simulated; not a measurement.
{"series": "On CdF₂(111), one Cd atom takes one Br after another", "what_changes": "their number", "about": "These values are gathered from the members' own records, and the series may have further members that aren't given here. A pair of members is compared in the methods that have both. The methods disagree on it if two put it in opposite orders, each by more than any stated margin, and it's otherwise too close to tell if one is within that margin. Signs are counted likewise. A percentage is null where the mean size is within the margin. Agreement between methods doesn't show that they're right.", "quantities": [{"quantity": "the energy to take up the last ligand from its acid, in eV", "methods_and_checks": ["A model of a step in thermal atomic layer etching. Materials and reagents are varied systematically, so this pair needn't be a known or workable etch. Each value is the energy of its equation's right side less the left, so a large positive one is a very unfavourable step. What isn't in square brackets is a gas. Each gas is the one written molecule, though some would condense or form dimers, as those of Al and Ga do strongly. Plane-wave PAW DFT, with no zero-point terms. Learned potentials proposed the structures, r²SCAN+rVV10 converged them, and any other method is a single point on those. RPBE has no dispersion term, so can put a state that dispersion binds, as it does a large adsorbed molecule, far too high. This sort missed our check against the temperatures at which chlorosilanes and TiCl₄ begin to etch fluoride powders, which tests only an order. Over 17 cases, the energy of an atom's whole removal from one flat face in r²SCAN+rVV10 put 28 of 38 like pairs (74%) in the measured order, where the mark was 75% and chance gives 50%. Those cases rest on seven slabs, and no other ligand or sort of surface was tested. With two or more ligands on the atom, one search alone can miss a far lower form. "], "members": [{"member": "1", "note": "[surface] + HBr → [Cd with 1 Br] + HF.", "r²SCAN+rVV10": -1.03, "HSE06-D3(BJ)": -1.22, "rev-vdW-DF2": -0.98, "RPBE": -0.73, "ωB97M-V": -1.01}, {"member": "2", "note": "[Cd with 1 Br] + HBr → [Cd with 2 Br] + HF.", "r²SCAN+rVV10": -0.95, "HSE06-D3(BJ)": -1.15, "rev-vdW-DF2": -0.91, "RPBE": -0.65, "ωB97M-V": -0.94}], "agreement": {"margin": 0.03, "all methods but RPBE": {"on_each_member's_sign": {"agree": 2, "disagree": 0}, "on_each_pair's_order": {"agree": 1, "disagree": 0}}, "all methods": {"on_each_member's_sign": {"agree": 2, "disagree": 0}, "on_each_pair's_order": {"agree": 1, "disagree": 0}}, "HSE06-D3(BJ) against r²SCAN+rVV10": {"on_each_member's_sign": {"agree": 2, "disagree": 0}, "on_each_pair's_order": {"agree": 1, "disagree": 0}, "mean_difference": -0.195, "mean_absolute_difference_as_percent_of_the_mean_size": 19.7, "mean_absolute_difference_in_changes_between_members_as_percent_of_their_mean_size": 12.5}, "rev-vdW-DF2 against r²SCAN+rVV10": {"on_each_member's_sign": {"agree": 2, "disagree": 0}, "on_each_pair's_order": {"agree": 1, "disagree": 0}, "mean_difference": 0.045, "mean_absolute_difference_as_percent_of_the_mean_size": 4.5, "mean_absolute_difference_in_changes_between_members_as_percent_of_their_mean_size": 12.5}, "ωB97M-V against r²SCAN+rVV10": {"on_each_member's_sign": {"agree": 2, "disagree": 0}, "on_each_pair's_order": {"agree": 1, "disagree": 0}, "mean_difference": 0.015, "mean_absolute_difference_as_percent_of_the_mean_size": 1.5, "mean_absolute_difference_in_changes_between_members_as_percent_of_their_mean_size": 12.5}, "RPBE against r²SCAN+rVV10": {"on_each_member's_sign": {"agree": 2, "disagree": 0}, "on_each_pair's_order": {"agree": 1, "disagree": 0}, "mean_difference": 0.3, "mean_absolute_difference_as_percent_of_the_mean_size": 30.3, "mean_absolute_difference_in_changes_between_members_as_percent_of_their_mean_size": 0.0}}}, {"quantity": "the energy for the atom to leave with its ligands, in eV", "methods_and_checks": ["A model of a step in thermal atomic layer etching. Materials and reagents are varied systematically, so this pair needn't be a known or workable etch. Each value is the energy of its equation's right side less the left, so a large positive one is a very unfavourable step. What isn't in square brackets is a gas. Each gas is the one written molecule, though some would condense or form dimers, as those of Al and Ga do strongly. Plane-wave PAW DFT, with no zero-point terms. Learned potentials proposed the structures, r²SCAN+rVV10 converged them, and any other method is a single point on those. RPBE has no dispersion term, so can put a state that dispersion binds, as it does a large adsorbed molecule, far too high. This sort missed our check against the temperatures at which chlorosilanes and TiCl₄ begin to etch fluoride powders, which tests only an order. Over 17 cases, the energy of an atom's whole removal from one flat face in r²SCAN+rVV10 put 28 of 38 like pairs (74%) in the measured order, where the mark was 75% and chance gives 50%. Those cases rest on seven slabs, and no other ligand or sort of surface was tested. With two or more ligands on the atom, one search alone can miss a far lower form. "], "members": [{"member": "1", "note": "[Cd with 1 Br] → [vacancy] + CdFBr.", "r²SCAN+rVV10": 4.72, "HSE06-D3(BJ)": 4.24, "rev-vdW-DF2": 3.74, "RPBE": 2.12, "ωB97M-V": 4.6}, {"member": "2", "note": "[Cd with 2 Br] → [vacancy] + CdBr₂.", "r²SCAN+rVV10": 4.6, "HSE06-D3(BJ)": 4.21, "rev-vdW-DF2": 3.65, "RPBE": 1.8, "ωB97M-V": 4.44}], "agreement": {"margin": 0.03, "all methods but RPBE": {"on_each_member's_sign": {"agree": 2, "disagree": 0}, "on_each_pair's_order": {"agree": 0, "disagree": 0, "too_close_to_tell": 1}}, "all methods": {"on_each_member's_sign": {"agree": 2, "disagree": 0}, "on_each_pair's_order": {"agree": 0, "disagree": 0, "too_close_to_tell": 1}}, "HSE06-D3(BJ) against r²SCAN+rVV10": {"on_each_member's_sign": {"agree": 2, "disagree": 0}, "on_each_pair's_order": {"agree": 0, "disagree": 0, "too_close_to_tell": 1}, "mean_difference": -0.435, "mean_absolute_difference_as_percent_of_the_mean_size": 9.3, "mean_absolute_difference_in_changes_between_members_as_percent_of_their_mean_size": 75.0}, "rev-vdW-DF2 against r²SCAN+rVV10": {"on_each_member's_sign": {"agree": 2, "disagree": 0}, "on_each_pair's_order": {"agree": 1, "disagree": 0}, "mean_difference": -0.965, "mean_absolute_difference_as_percent_of_the_mean_size": 20.7, "mean_absolute_difference_in_changes_between_members_as_percent_of_their_mean_size": 25.0}, "ωB97M-V against r²SCAN+rVV10": {"on_each_member's_sign": {"agree": 2, "disagree": 0}, "on_each_pair's_order": {"agree": 1, "disagree": 0}, "mean_difference": -0.14, "mean_absolute_difference_as_percent_of_the_mean_size": 3.0, "mean_absolute_difference_in_changes_between_members_as_percent_of_their_mean_size": 33.3}, "RPBE against r²SCAN+rVV10": {"on_each_member's_sign": {"agree": 2, "disagree": 0}, "on_each_pair's_order": {"agree": 1, "disagree": 0}, "mean_difference": -2.7, "mean_absolute_difference_as_percent_of_the_mean_size": 57.9, "mean_absolute_difference_in_changes_between_members_as_percent_of_their_mean_size": 166.7}}}, {"quantity": "the energy of the whole removal from this site, in eV", "methods_and_checks": ["A model of a step in thermal atomic layer etching. Materials and reagents are varied systematically, so this pair needn't be a known or workable etch. Each value is the energy of its equation's right side less the left, so a large positive one is a very unfavourable step. What isn't in square brackets is a gas. Each gas is the one written molecule, though some would condense or form dimers, as those of Al and Ga do strongly. Plane-wave PAW DFT, with no zero-point terms. Learned potentials proposed the structures, r²SCAN+rVV10 converged them, and any other method is a single point on those. RPBE has no dispersion term, so can put a state that dispersion binds, as it does a large adsorbed molecule, far too high. This sort missed our check against the temperatures at which chlorosilanes and TiCl₄ begin to etch fluoride powders, which tests only an order. Over 17 cases, the energy of an atom's whole removal from one flat face in r²SCAN+rVV10 put 28 of 38 like pairs (74%) in the measured order, where the mark was 75% and chance gives 50%. Those cases rest on seven slabs, and no other ligand or sort of surface was tested. With two or more ligands on the atom, one search alone can miss a far lower form. "], "members": [{"member": "1", "note": "[surface] + HBr → [vacancy] + CdFBr + HF.", "r²SCAN+rVV10": 3.69, "HSE06-D3(BJ)": 3.02, "rev-vdW-DF2": 2.75, "RPBE": 1.4, "ωB97M-V": 3.59}, {"member": "2", "note": "[surface] + 2 HBr → [vacancy] + CdBr₂ + 2 HF.", "r²SCAN+rVV10": 2.63, "HSE06-D3(BJ)": 1.84, "rev-vdW-DF2": 1.76, "RPBE": 0.42, "ωB97M-V": 2.49}], "agreement": {"margin": 0.03, "all methods but RPBE": {"on_each_member's_sign": {"agree": 2, "disagree": 0}, "on_each_pair's_order": {"agree": 1, "disagree": 0}}, "all methods": {"on_each_member's_sign": {"agree": 2, "disagree": 0}, "on_each_pair's_order": {"agree": 1, "disagree": 0}}, "HSE06-D3(BJ) against r²SCAN+rVV10": {"on_each_member's_sign": {"agree": 2, "disagree": 0}, "on_each_pair's_order": {"agree": 1, "disagree": 0}, "mean_difference": -0.73, "mean_absolute_difference_as_percent_of_the_mean_size": 23.1, "mean_absolute_difference_in_changes_between_members_as_percent_of_their_mean_size": 11.3}, "rev-vdW-DF2 against r²SCAN+rVV10": {"on_each_member's_sign": {"agree": 2, "disagree": 0}, "on_each_pair's_order": {"agree": 1, "disagree": 0}, "mean_difference": -0.905, "mean_absolute_difference_as_percent_of_the_mean_size": 28.6, "mean_absolute_difference_in_changes_between_members_as_percent_of_their_mean_size": 6.6}, "ωB97M-V against r²SCAN+rVV10": {"on_each_member's_sign": {"agree": 2, "disagree": 0}, "on_each_pair's_order": {"agree": 1, "disagree": 0}, "mean_difference": -0.12, "mean_absolute_difference_as_percent_of_the_mean_size": 3.8, "mean_absolute_difference_in_changes_between_members_as_percent_of_their_mean_size": 3.8}, "RPBE against r²SCAN+rVV10": {"on_each_member's_sign": {"agree": 2, "disagree": 0}, "on_each_pair's_order": {"agree": 1, "disagree": 0}, "mean_difference": -2.25, "mean_absolute_difference_as_percent_of_the_mean_size": 71.2, "mean_absolute_difference_in_changes_between_members_as_percent_of_their_mean_size": 7.5}}}, {"quantity": "the energy of the whole removal from the bulk crystal, in eV", "methods_and_checks": ["A model of a step in thermal atomic layer etching. Materials and reagents are varied systematically, so this pair needn't be a known or workable etch. Each value is the energy of its equation's right side less the left, so a large positive one is a very unfavourable step. What isn't in square brackets is a gas. Each gas is the one written molecule, though some would condense or form dimers, as those of Al and Ga do strongly. Plane-wave PAW DFT, with no zero-point terms. Learned potentials proposed the structures, r²SCAN+rVV10 converged them, and any other method is a single point on those. RPBE has no dispersion term, so can put a state that dispersion binds, as it does a large adsorbed molecule, far too high. This sort missed our check against the temperatures at which chlorosilanes and TiCl₄ begin to etch fluoride powders, which tests only an order. Over 17 cases, the energy of an atom's whole removal from one flat face in r²SCAN+rVV10 put 28 of 38 like pairs (74%) in the measured order, where the mark was 75% and chance gives 50%. Those cases rest on seven slabs, and no other ligand or sort of surface was tested. With two or more ligands on the atom, one search alone can miss a far lower form. "], "members": [{"member": "1", "note": "[Cd's share of the crystal] + HBr → CdFBr + HF.", "r²SCAN+rVV10": 2.22, "HSE06-D3(BJ)": 1.75, "rev-vdW-DF2": 1.5, "RPBE": 0.49, "ωB97M-V": 2.07}, {"member": "2", "note": "[Cd's share of the crystal] + 2 HBr → CdBr₂ + 2 HF.", "r²SCAN+rVV10": 1.15, "HSE06-D3(BJ)": 0.57, "rev-vdW-DF2": 0.51, "RPBE": -0.49, "ωB97M-V": 0.97}], "agreement": {"margin": 0.03, "all methods but RPBE": {"on_each_member's_sign": {"agree": 2, "disagree": 0}, "on_each_pair's_order": {"agree": 1, "disagree": 0}}, "all methods": {"on_each_member's_sign": {"agree": 1, "disagree": 1}, "on_each_pair's_order": {"agree": 1, "disagree": 0}}, "HSE06-D3(BJ) against r²SCAN+rVV10": {"on_each_member's_sign": {"agree": 2, "disagree": 0}, "on_each_pair's_order": {"agree": 1, "disagree": 0}, "mean_difference": -0.525, "mean_absolute_difference_as_percent_of_the_mean_size": 31.2, "mean_absolute_difference_in_changes_between_members_as_percent_of_their_mean_size": 10.3}, "rev-vdW-DF2 against r²SCAN+rVV10": {"on_each_member's_sign": {"agree": 2, "disagree": 0}, "on_each_pair's_order": {"agree": 1, "disagree": 0}, "mean_difference": -0.68, "mean_absolute_difference_as_percent_of_the_mean_size": 40.4, "mean_absolute_difference_in_changes_between_members_as_percent_of_their_mean_size": 7.5}, "ωB97M-V against r²SCAN+rVV10": {"on_each_member's_sign": {"agree": 2, "disagree": 0}, "on_each_pair's_order": {"agree": 1, "disagree": 0}, "mean_difference": -0.165, "mean_absolute_difference_as_percent_of_the_mean_size": 9.8, "mean_absolute_difference_in_changes_between_members_as_percent_of_their_mean_size": 2.8}, "RPBE against r²SCAN+rVV10": {"on_each_member's_sign": {"agree": 1, "disagree": 1}, "on_each_pair's_order": {"agree": 1, "disagree": 0}, "mean_difference": -1.69, "mean_absolute_difference_as_percent_of_the_mean_size": 100.0, "mean_absolute_difference_in_changes_between_members_as_percent_of_their_mean_size": 8.4}}}, {"quantity": "the energy to take up the last ligand from another reagent, in eV", "methods_and_checks": ["A model of a step in thermal atomic layer etching. Materials and reagents are varied systematically, so this pair needn't be a known or workable etch. Each value is the energy of its equation's right side less the left, so a large positive one is a very unfavourable step. What isn't in square brackets is a gas. Each gas is the one written molecule, though some would condense or form dimers, as those of Al and Ga do strongly. Plane-wave PAW DFT, with no zero-point terms. Learned potentials proposed the structures, r²SCAN+rVV10 converged them, and any other method is a single point on those. RPBE has no dispersion term, so can put a state that dispersion binds, as it does a large adsorbed molecule, far too high. This sort missed our check against the temperatures at which chlorosilanes and TiCl₄ begin to etch fluoride powders, which tests only an order. Over 17 cases, the energy of an atom's whole removal from one flat face in r²SCAN+rVV10 put 28 of 38 like pairs (74%) in the measured order, where the mark was 75% and chance gives 50%. Those cases rest on seven slabs, and no other ligand or sort of surface was tested. With two or more ligands on the atom, one search alone can miss a far lower form. "], "members": [{"member": "1", "note": "[surface] + SiBr₄ → [Cd with 1 Br] + SiFBr₃.", "r²SCAN+rVV10": -1.58, "HSE06-D3(BJ)": -1.62, "rev-vdW-DF2": -1.46, "RPBE": -1.18, "ωB97M-V": -1.55}, {"member": "2", "note": "[Cd with 1 Br] + SiBr₄ → [Cd with 2 Br] + SiFBr₃.", "r²SCAN+rVV10": -1.49, "HSE06-D3(BJ)": -1.55, "rev-vdW-DF2": -1.39, "RPBE": -1.11, "ωB97M-V": -1.48}], "agreement": {"margin": 0.03, "all methods but RPBE": {"on_each_member's_sign": {"agree": 2, "disagree": 0}, "on_each_pair's_order": {"agree": 1, "disagree": 0}}, "all methods": {"on_each_member's_sign": {"agree": 2, "disagree": 0}, "on_each_pair's_order": {"agree": 1, "disagree": 0}}, "HSE06-D3(BJ) against r²SCAN+rVV10": {"on_each_member's_sign": {"agree": 2, "disagree": 0}, "on_each_pair's_order": {"agree": 1, "disagree": 0}, "mean_difference": -0.05, "mean_absolute_difference_as_percent_of_the_mean_size": 3.3, "mean_absolute_difference_in_changes_between_members_as_percent_of_their_mean_size": 22.2}, "rev-vdW-DF2 against r²SCAN+rVV10": {"on_each_member's_sign": {"agree": 2, "disagree": 0}, "on_each_pair's_order": {"agree": 1, "disagree": 0}, "mean_difference": 0.11, "mean_absolute_difference_as_percent_of_the_mean_size": 7.2, "mean_absolute_difference_in_changes_between_members_as_percent_of_their_mean_size": 22.2}, "ωB97M-V against r²SCAN+rVV10": {"on_each_member's_sign": {"agree": 2, "disagree": 0}, "on_each_pair's_order": {"agree": 1, "disagree": 0}, "mean_difference": 0.02, "mean_absolute_difference_as_percent_of_the_mean_size": 1.3, "mean_absolute_difference_in_changes_between_members_as_percent_of_their_mean_size": 22.2}, "RPBE against r²SCAN+rVV10": {"on_each_member's_sign": {"agree": 2, "disagree": 0}, "on_each_pair's_order": {"agree": 1, "disagree": 0}, "mean_difference": 0.39, "mean_absolute_difference_as_percent_of_the_mean_size": 25.4, "mean_absolute_difference_in_changes_between_members_as_percent_of_their_mean_size": 22.2}}}, {"quantity": "the energy of the whole removal from this site by that reagent, in eV", "methods_and_checks": ["A model of a step in thermal atomic layer etching. Materials and reagents are varied systematically, so this pair needn't be a known or workable etch. Each value is the energy of its equation's right side less the left, so a large positive one is a very unfavourable step. What isn't in square brackets is a gas. Each gas is the one written molecule, though some would condense or form dimers, as those of Al and Ga do strongly. Plane-wave PAW DFT, with no zero-point terms. Learned potentials proposed the structures, r²SCAN+rVV10 converged them, and any other method is a single point on those. RPBE has no dispersion term, so can put a state that dispersion binds, as it does a large adsorbed molecule, far too high. This sort missed our check against the temperatures at which chlorosilanes and TiCl₄ begin to etch fluoride powders, which tests only an order. Over 17 cases, the energy of an atom's whole removal from one flat face in r²SCAN+rVV10 put 28 of 38 like pairs (74%) in the measured order, where the mark was 75% and chance gives 50%. Those cases rest on seven slabs, and no other ligand or sort of surface was tested. With two or more ligands on the atom, one search alone can miss a far lower form. "], "members": [{"member": "1", "note": "[surface] + SiBr₄ → [vacancy] + CdFBr + SiFBr₃.", "r²SCAN+rVV10": 3.14, "HSE06-D3(BJ)": 2.61, "rev-vdW-DF2": 2.27, "RPBE": 0.94, "ωB97M-V": 3.05}, {"member": "2", "note": "[surface] + 2 SiBr₄ → [vacancy] + CdBr₂ + 2 SiFBr₃.", "r²SCAN+rVV10": 1.53, "HSE06-D3(BJ)": 1.03, "rev-vdW-DF2": 0.8, "RPBE": -0.5, "ωB97M-V": 1.42}], "agreement": {"margin": 0.03, "all methods but RPBE": {"on_each_member's_sign": {"agree": 2, "disagree": 0}, "on_each_pair's_order": {"agree": 1, "disagree": 0}}, "all methods": {"on_each_member's_sign": {"agree": 1, "disagree": 1}, "on_each_pair's_order": {"agree": 1, "disagree": 0}}, "HSE06-D3(BJ) against r²SCAN+rVV10": {"on_each_member's_sign": {"agree": 2, "disagree": 0}, "on_each_pair's_order": {"agree": 1, "disagree": 0}, "mean_difference": -0.515, "mean_absolute_difference_as_percent_of_the_mean_size": 22.1, "mean_absolute_difference_in_changes_between_members_as_percent_of_their_mean_size": 1.9}, "rev-vdW-DF2 against r²SCAN+rVV10": {"on_each_member's_sign": {"agree": 2, "disagree": 0}, "on_each_pair's_order": {"agree": 1, "disagree": 0}, "mean_difference": -0.8, "mean_absolute_difference_as_percent_of_the_mean_size": 34.3, "mean_absolute_difference_in_changes_between_members_as_percent_of_their_mean_size": 8.7}, "ωB97M-V against r²SCAN+rVV10": {"on_each_member's_sign": {"agree": 2, "disagree": 0}, "on_each_pair's_order": {"agree": 1, "disagree": 0}, "mean_difference": -0.1, "mean_absolute_difference_as_percent_of_the_mean_size": 4.3, "mean_absolute_difference_in_changes_between_members_as_percent_of_their_mean_size": 1.2}, "RPBE against r²SCAN+rVV10": {"on_each_member's_sign": {"agree": 1, "disagree": 1}, "on_each_pair's_order": {"agree": 1, "disagree": 0}, "mean_difference": -2.12, "mean_absolute_difference_as_percent_of_the_mean_size": 90.6, "mean_absolute_difference_in_changes_between_members_as_percent_of_their_mean_size": 10.6}}}]}